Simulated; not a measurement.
{"formula": "C2H5CuINS", "space_group": "P31c", "property": "Bader charges", "method": {"name": "r²SCAN+rVV10, with Bader's analysis of the density", "program": "our DFT code", "known_error": "In our tests on over 100 crystals, our DFT code's and VASP's mean charges of an element differed by 0.01 e in the median, and by about 0.3 e at most, in perchlorates, where our DFT code's match a calculation with all the electrons."}, "notes": ["Sites are numbered by element in the order of the structure's list, and are given only where an element's atoms differ by 0.05 e or more.", "A Bader charge is not an oxidation state: in a salt it's usually smaller, and in an alloy it also counts how the atoms share the space.", "Our own script averages the atoms' charges, and gives any maximum of the density on a bond between two like atoms of a non-metal or metalloid to those atoms.", "The values leave out spin–orbit coupling.", "The remaining notes are on the crystal's structure and ground state.", "r²SCAN binds monovalent Cu in halides too weakly against divalent Cu and the metal, by 0.3 to 0.5 eV for each Cu atom in our tests against measurement. So it makes the real CuCl, CuBr and CuI unstable, and halides with less Cu too stable.", "r²SCAN+rVV10 puts Cu's and Ag's filled d levels too high, so such a compound's gap is typically 0.6 to 1.1 eV too narrow, and can close."], "caution": "The crystal's structure or ground state is in some doubt; see the notes after the results.", "values": {"mean_charges_e": {"N": -1.29, "H": 0.23, "Cu": 0.47, "C": 0.19, "S": -0.13, "I": -0.56}, "charges_of_unlike_sites_e": {"H1": 0.46, "H2": 0.47, "H3": 0.08, "H4": 0.08, "H5": 0.05, "C1": 0.41, "C2": -0.02}, "mean_basin_volumes_Å3": {"N": 17.1, "H": 5.1, "Cu": 15.3, "C": 9.5, "S": 25.2, "I": 45.1}}, "structure": {"cell": {"a": 11.667, "c": 7.95}, "sites": [["N", "6c", 0.0101, 0.2534, 0], ["H", "6c", 0.0737, 0.2379, 0.4873], ["H", "6c", 0.099, 0.2605, -0.0255], ["H", "6c", 0.1181, 0.5596, 0.9544], ["H", "6c", 0.1425, 0.5293, 0.1647], ["H", "6c", 0.2114, 0.4795, 0.9989], ["Cu", "6c", 0.1421, 0.6833, 0.546], ["C", "6c", 0.0025, 0.3598, 1.0303], ["C", "6c", 0.1271, 0.4896, 1.0368], ["S", "6c", 0.1467, 0.4953, 0.5647], ["I", "6c", -0.0133, 0.698, 0.7875]], "relaxed_in": "r²SCAN+rVV10", "starting_structure": "a measured one from the Crystallography Open Database"}, "ground_state": {"method": "r²SCAN+rVV10", "program": "our DFT code", "energy_above_hull_meV_per_atom": 144, "magnetic_order": "none"}, "notes_on_the_results": {"notes": ["The basins leave out 6% of the cell, where the density is under 0.001 electrons per bohr³.", "The remaining notes are on the crystal's structure and ground state.", "The crystal's relaxation moved far from the starting structure."]}, "run_times": {"this_property": ["Our DFT code, r²SCAN+rVV10 single point with Bader charges (66 atoms, 80 k-points): 45 s on 16 vCPUs (AMD EPYC)."]}}